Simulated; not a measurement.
{"subject": "A step of wet etching: the Ge–Ge bond of GeH₂(GeH₃)–GeH₃, attacked in water by OH⁻, with no further water molecules", "context": "The cluster is a free molecule that stands for one site of germanium, with no lattice to hold it. The etchant is met in TMAH, KOH and ammonia baths. Clusters and etchants are crossed systematically, so this needn't be a workable etch, and one step's rate isn't a film's etch rate.", "cluster_smiles": "[GeH3][GeH2:1][GeH3:2]", "etchant_smiles": "[OH-:3]", "numbered_atoms": "1 is the centre, 2 leaves it, and 3 or an atom like it attacks. Protons on N, O, S and halogens are free to move, so the names are of the starting forms.", "total_charge": -1, "method": {"search": "A learned potential (OrbMol-v2), with a correction for the solvent that we fitted to DFT, searched at random for the complexes, intermediates and saddles, with protons passing directly or by way of the other molecules. It kept only paths on which the named etchant breaks the named bond, though a water may bind the centre too, and which leave the cluster's other bonds whole. So an attack by another of the molecules, on another bond or on a capping group may be faster. Most of that search ran on a quicker network that we taught to copy the potential, which then refined the lowest. All structures are closed shells, so no path by way of radicals, or of the solid's own electrons and holes, was searched.", "structures_and_vibrations": "B3LYP-D4 in PySCF, in a C-PCM continuum of water with SMD's radii (but at least 2 Å for metals), then converged the lowest candidates, followed each saddle downhill to both its ends by relaxations in short steps, and gave the vibrations, by differences of its forces. Its basis is def2-SVP on H to F, and def2-TZVP on heavier atoms without the main groups' f functions, with diffuse functions on N, chalcogens and halogens. Every structure, vibration and energy here is from DFT or beyond. ", "energies": "Final energies are single points by PySCF, in the def2-TZVPD basis with density fitting, in SMD's continuum of water at 25 °C, with SMD18's radii for Br and I and at least 2 Å for each metal. Elements past Kr have def2's scalar-relativistic core potentials, and there is no other relativity, no spin–orbit coupling and no counterpoise correction. The second continuum is C-PCM, with 1.2 times the van der Waals radii (1.32 Å for H, and at least 2.4 Å for metals) and no surface tensions. The values in a vacuum are on the same structures. There most ions with two or more negative charges don't bind their last electrons, which only the basis holds in. CCSD(T) is a composite estimate of its basis limit in a vacuum, with ωB97M-V's solvation energy added: Hartree–Fock in quadruple zeta, MP2's correlation extrapolated from triple and quadruple zeta (both by PySCF), and Psi4's DLPNO-CCSD(T) less its local MP2 in triple zeta, with its normal cut-offs, but for a tight one on pairs and looser ones on triples. The bases are jun-cc-pV(n+d)Z for H, B to F and Al to Cl, cc-pwCVnZ for the d block, and aug-cc-pwCVnZ less its highest diffuse shell for the heavier p block, with core potentials from Cu on. The d block's outer cores and the heavier p block's d shells are correlated, and other cores are frozen. On 14 small reactions of ours, the local approximation was 0.014 eV (0.6% of their mean size) from canonical CCSD(T) on average, and at most 0.04 eV (3%), and bound every complex a little too weakly.", "charges_and_bond_orders": "Charges, Wiberg's bond orders (both in intrinsic atomic orbitals) and frontier levels are ωB97M-V's in SMD. Atoms are numbered by their lines in that point's own structure, and angles are in degrees.", "free_energies": "A free energy adds to each method's energy the zero-point and thermal terms of a rigid rotor and harmonic oscillator, with Grimme's free-rotor entropy for soft modes, at 1 mol/L. Each state is the lowest arrangement that was found for it, with no symmetry number or entropy of conformers, so values are for one bond. Changes of conformer and of hydrogen bonds, the moves of protons away from an intermediate's centre or within the reactants' and products' complexes, and a metal's uptake of water are all taken to be fast.", "barriers_and_rates": "The barrier is the largest rise in free energy along the path, from the separate reactants, their complex, or any intermediate that is reached before that rise's top. B3LYP-D4, with estimated thermal terms, judges which minima off the path are so reached. But where such a minimum seemed deep enough to raise the barrier, and its way in lay within about 30 kJ/mol of that top, ωB97M-V at 25 °C settles it for all methods. Every method's barrier is along the path that is lowest by ωB97M-V, which needn't be its own lowest. Rates are Eyring's, with no tunnelling or recrossing. The continuum is that of pure water at 25 °C at every temperature, which is a rough stand-in for a hot or concentrated bath, and its own entropy is counted in the energy. Bringing molecules together costs a gas's entropy here, so a barrier from the separate reactants probably grows too fast with temperature, by roughly 15 kJ/mol in 100 K, and these rates give no reliable activation energy."}, "known_errors": "These calculations missed their check against measurements, in every method. On 31 measured rates of molecules in water, ωB97M-V's barriers are 13 kJ/mol (17%) off on average, which is over a hundredfold in rate. It orders 49 of 53 clearly different pairs of molecules' rates rightly, but its differences are about as far off as the measured ones are large. Against 19 etch rates of Si, Ge and their compounds, each taken as one site's barrier, it's 27 kJ/mol (30%) off, and orders only 16 of 21 clear pairs rightly, so it doesn't predict selectivities. Its 22 activation energies are 30 kJ/mol (51%) too low on average. No molecule tested an oxidation, fluoride's attack on Si, or any bond of Si or Ge but Si–O, and nothing tested HfO₂, ZrO₂, a low-k film or any III–V compound but AlN. For bonds of Ge, ωB97M-V rightly makes SiGe slower than Si in TMAH, but with a barrier 40 kJ/mol (46%) too high. That of Ge in H₂O₂ is 57 (83%) too high, which wrongly makes it slower than Si there, though it really etches far faster. The continuum alone hydrates a small ion too weakly, so with few waters the separate reactants lie too high, by tens of kJ/mol where there are none, and the levels above them are too low. The barrier can still be much higher, with so little water to carry a proton or hydrate the group that leaves. Water's own path also runs in such a bath, so a barrier above water's doesn't mean that this etchant slows the step. In our own tests, three new searches in place of the one, with an earlier and less thorough way of following them up, moved 102 barriers by 4 kJ/mol (6%) on average, 13 of them by over 10, and by at most 26. Converging and vibrating the structures again in a triple-zeta basis on every atom moved 21 smaller cases' barriers by 1.2 kJ/mol (1.4%) on average, and by at most 4. The forces leave out the grid's response. Adding it, on a finer grid, moved 34 structures' free energies by 0.3 kJ/mol on average (0.4% of a typical barrier), and by at most 3.", "separate_reactants": {"about": "The zero of every level is the cluster alone at 1 mol/L, and the etchant together with its waters at 1 mol/L, each in the continuum.", "cluster": {"centre": "Ge2", "centre's_charge": 0.15, "centre's_neighbours": [{"atoms": "Ge2–Ge3", "group": "GeH₃, which leaves", "length_ang": 2.437, "bond_order": 0.99, "charge": 0.28}, {"atoms": "Ge2–Ge1", "group": "GeH₃", "length_ang": 2.437, "bond_order": 0.99, "charge": 0.28, "angle_from_the_leaving_atom": 111}, {"atoms": "Ge2–H7", "group": "H", "length_ang": 1.546, "bond_order": 0.97, "charge": -0.08, "angle_from_the_leaving_atom": 110}, {"atoms": "Ge2–H8", "group": "H", "length_ang": 1.546, "bond_order": 0.97, "charge": -0.08, "angle_from_the_leaving_atom": 110}], "highest_filled_eV": -9.348, "lowest_empty_eV": 1.337}, "etchant_with_its_waters": {"molecules": "OH⁻", "highest_filled_eV": -9.125}}, "mechanism": "associative: the centre takes a new group, and the bond breaks afterwards", "lowest_path_found": [{"point": "the reactants' complex", "molecules": "Ge₃H₈ + OH⁻", "free_energy_at_25_C_kJ_per_mol": {"ωB97M-V": 18.3, "PBE0-D3(BJ)": 18.9, "r²SCAN-D4": 16.9, "LC-ωPBE-D3(BJ)": 19.8, "CCSD(T)": 19.1, "ωB97M-V in C-PCM": 20.6}, "energy_without_thermal_terms_by_ωB97M-V_kJ_per_mol": -7.3, "centre": "Ge2", "centre's_charge": 0.14, "centre's_neighbours": [{"atoms": "Ge2–Ge3", "group": "GeH₃, which leaves", "length_ang": 2.435, "bond_order": 0.99, "charge": 0.27}, {"atoms": "Ge2–Ge1", "group": "GeH₃", "length_ang": 2.434, "bond_order": 0.99, "charge": 0.27, "angle_from_the_leaving_atom": 112}, {"atoms": "Ge2–H8", "group": "H", "length_ang": 1.546, "bond_order": 0.97, "charge": -0.08, "angle_from_the_leaving_atom": 109}, {"atoms": "Ge2–H9", "group": "H", "length_ang": 1.546, "bond_order": 0.97, "charge": -0.08, "angle_from_the_leaving_atom": 109}]}, {"point": "saddle 1", "what": "Between the two ends of its descents, Ge2–O4 forms.", "unstable_mode_per_cm": "33i", "that_mode_mostly_changes": ["Ge2–O4"], "free_energy_at_25_C_kJ_per_mol": {"ωB97M-V": 43.8, "PBE0-D3(BJ)": 41.5, "r²SCAN-D4": 35.5, "LC-ωPBE-D3(BJ)": 54.4, "CCSD(T)": 52.6, "ωB97M-V in C-PCM": 15.4}, "energy_without_thermal_terms_by_ωB97M-V_kJ_per_mol": 15.0, "centre": "Ge2", "centre's_charge": 0.36, "centre's_neighbours": [{"atoms": "Ge2–Ge3", "group": "GeH₃, which leaves", "length_ang": 2.439, "bond_order": 0.96, "charge": 0.25}, {"atoms": "Ge2–Ge1", "group": "GeH₃", "length_ang": 2.585, "bond_order": 0.78, "charge": 0.04, "angle_from_the_leaving_atom": 97}, {"atoms": "Ge2–O4", "group": "OH", "length_ang": 2.217, "bond_order": 0.28, "charge": -1.1, "hydrogen_bonds_accepted": 0, "angle_from_the_leaving_atom": 82}, {"atoms": "Ge2–H8", "group": "H", "length_ang": 1.547, "bond_order": 0.93, "charge": -0.11, "angle_from_the_leaving_atom": 121}, {"atoms": "Ge2–H9", "group": "H", "length_ang": 1.546, "bond_order": 0.93, "charge": -0.11, "angle_from_the_leaving_atom": 121}]}, {"point": "intermediate 1", "what": "an adduct", "molecules": "Ge₃H₉O⁻", "free_energy_at_25_C_kJ_per_mol": {"ωB97M-V": 37.8, "PBE0-D3(BJ)": 33.6, "r²SCAN-D4": 27.7, "LC-ωPBE-D3(BJ)": 50.7, "CCSD(T)": 46.2, "ωB97M-V in C-PCM": 4.6}, "energy_without_thermal_terms_by_ωB97M-V_kJ_per_mol": 10.8, "centre": "Ge2", "centre's_charge": 0.46, "centre's_neighbours": [{"atoms": "Ge2–Ge3", "group": "GeH₃, which leaves", "length_ang": 2.437, "bond_order": 0.96, "charge": 0.23}, {"atoms": "Ge2–Ge1", "group": "GeH₃", "length_ang": 2.727, "bond_order": 0.63, "charge": -0.08, "angle_from_the_leaving_atom": 90}, {"atoms": "Ge2–O4", "group": "OH", "length_ang": 2.043, "bond_order": 0.41, "charge": -1.03, "hydrogen_bonds_accepted": 0, "angle_from_the_leaving_atom": 94}, {"atoms": "Ge2–H8", "group": "H", "length_ang": 1.547, "bond_order": 0.92, "charge": -0.12, "angle_from_the_leaving_atom": 120}, {"atoms": "Ge2–H9", "group": "H", "length_ang": 1.545, "bond_order": 0.92, "charge": -0.11, "angle_from_the_leaving_atom": 122}], "imaginary_modes_counted_as_real_per_cm": ["20i"]}, {"point": "saddle 2", "what": "Between the two ends of its descents, Ge2–Ge3 breaks.", "unstable_mode_per_cm": "92i", "that_mode_mostly_changes": ["Ge2–Ge3"], "free_energy_at_25_C_kJ_per_mol": {"ωB97M-V": 70.1, "PBE0-D3(BJ)": 64.7, "r²SCAN-D4": 57.2, "LC-ωPBE-D3(BJ)": 87.6, "CCSD(T)": 80.7, "ωB97M-V in C-PCM": 31.9}, "energy_without_thermal_terms_by_ωB97M-V_kJ_per_mol": 40.7, "centre": "Ge2", "centre's_charge": 0.55, "centre's_neighbours": [{"atoms": "Ge2–Ge3", "group": "GeH₃, which leaves", "length_ang": 2.802, "bond_order": 0.49, "charge": -0.14}, {"atoms": "Ge2–Ge1", "group": "GeH₃", "length_ang": 2.453, "bond_order": 0.94, "charge": 0.21, "angle_from_the_leaving_atom": 88}, {"atoms": "Ge2–O4", "group": "OH", "length_ang": 1.894, "bond_order": 0.62, "charge": -0.92, "hydrogen_bonds_accepted": 0, "angle_from_the_leaving_atom": 80}, {"atoms": "Ge2–H8", "group": "H", "length_ang": 1.559, "bond_order": 0.9, "charge": -0.13, "angle_from_the_leaving_atom": 87}, {"atoms": "Ge2–H9", "group": "H", "length_ang": 1.615, "bond_order": 0.79, "charge": -0.22, "angle_from_the_leaving_atom": 168}]}, {"point": "intermediate 2", "what": "an intermediate with the bond broken and a new group on the centre", "molecules": "Ge₂H₆O + GeH₃⁻", "free_energy_at_25_C_kJ_per_mol": {"ωB97M-V": 25.8, "PBE0-D3(BJ)": 27.8, "r²SCAN-D4": 21.0, "LC-ωPBE-D3(BJ)": 43.5, "CCSD(T)": 30.1, "ωB97M-V in C-PCM": -7.5}, "energy_without_thermal_terms_by_ωB97M-V_kJ_per_mol": -3.2, "centre": "Ge2", "centre's_charge": 0.69, "centre's_neighbours": [{"atoms": "Ge2–Ge3", "group": "GeH₃, which leaves", "length_ang": 4.228, "bond_order": 0, "charge": -0.41}, {"atoms": "Ge2–Ge1", "group": "GeH₃", "length_ang": 2.437, "bond_order": 0.96, "charge": 0.24, "angle_from_the_leaving_atom": 69}, {"atoms": "Ge2–O4", "group": "OH", "length_ang": 1.827, "bond_order": 0.75, "charge": -0.91, "hydrogen_bonds_accepted": 0, "angle_from_the_leaving_atom": 51}, {"atoms": "Ge2–H8", "group": "H", "length_ang": 1.547, "bond_order": 0.92, "charge": -0.12, "angle_from_the_leaving_atom": 98}, {"atoms": "Ge2–H9", "group": "H", "length_ang": 1.542, "bond_order": 0.94, "charge": -0.1, "angle_from_the_leaving_atom": 148}]}, {"point": "saddle 3", "what": "Between the two ends of its descents, H13 moves from O4 to Ge3.", "unstable_mode_per_cm": "1137i", "that_mode_mostly_changes": ["O4–H13", "Ge3–H13"], "free_energy_at_25_C_kJ_per_mol": {"ωB97M-V": 72.3, "PBE0-D3(BJ)": 66.1, "r²SCAN-D4": 51.2, "LC-ωPBE-D3(BJ)": 79.3, "CCSD(T)": 72.0, "ωB97M-V in C-PCM": 43.2}, "energy_without_thermal_terms_by_ωB97M-V_kJ_per_mol": 53.8, "centre": "Ge2", "centre's_charge": 0.69, "centre's_neighbours": [{"atoms": "Ge2–Ge3", "group": "GeH₄, which leaves", "length_ang": 4.156, "bond_order": 0, "charge": 0.01}, {"atoms": "Ge2–Ge1", "group": "GeH₃", "length_ang": 2.45, "bond_order": 0.94, "charge": 0.19, "angle_from_the_leaving_atom": 69}, {"atoms": "Ge2–O4", "group": "O", "length_ang": 1.776, "bond_order": 0.91, "charge": -1.08, "hydrogen_bonds_accepted": 1, "angle_from_the_leaving_atom": 44}, {"atoms": "Ge2–H8", "group": "H", "length_ang": 1.557, "bond_order": 0.9, "charge": -0.15, "angle_from_the_leaving_atom": 122}, {"atoms": "Ge2–H9", "group": "H", "length_ang": 1.557, "bond_order": 0.91, "charge": -0.14, "angle_from_the_leaving_atom": 129}], "other_changing_bonds": [{"atoms": "Ge3–H13", "length_ang": 1.725, "bond_order": 0.69}, {"atoms": "O4–H13", "length_ang": 1.399, "bond_order": 0.27}]}, {"point": "the products' complex", "molecules": "Ge₂H₅O⁻ + GeH₄", "free_energy_at_25_C_kJ_per_mol": {"ωB97M-V": 29.2, "PBE0-D3(BJ)": 37.8, "r²SCAN-D4": 23.7, "LC-ωPBE-D3(BJ)": 34.3, "CCSD(T)": 28.8, "ωB97M-V in C-PCM": 18.7}, "energy_without_thermal_terms_by_ωB97M-V_kJ_per_mol": 4.5, "centre": "Ge2", "centre's_charge": 0.7, "centre's_neighbours": [{"atoms": "Ge2–Ge3", "group": "GeH₄, which leaves", "length_ang": 4.18, "bond_order": 0, "charge": 0.38}, {"atoms": "Ge2–Ge1", "group": "GeH₃", "length_ang": 2.463, "bond_order": 0.91, "charge": 0.17}, {"atoms": "Ge2–O4", "group": "O", "length_ang": 1.753, "bond_order": 1.0, "charge": -1.23, "hydrogen_bonds_accepted": 0}, {"atoms": "Ge2–H8", "group": "H", "length_ang": 1.565, "bond_order": 0.88, "charge": -0.17}, {"atoms": "Ge2–H9", "group": "H", "length_ang": 1.566, "bond_order": 0.89, "charge": -0.16}]}], "barrier": {"at_25_C_kJ_per_mol": {"ωB97M-V": 72.3, "PBE0-D3(BJ)": 66.1, "r²SCAN-D4": 57.2, "LC-ωPBE-D3(BJ)": 87.6, "CCSD(T)": 80.7, "ωB97M-V in C-PCM": 50.7}, "range_over_the_methods_kJ_per_mol": 36.9, "that_range_as_percent_of_ωB97M-V's_barrier": 51, "by_ωB97M-V_it_runs": "from the separate reactants to saddle 3", "its_parts_by_ωB97M-V_kJ_per_mol": {"energy_in_a_vacuum": -125.4, "the_continuum": 179.2, "zero_point_energy": -8.4, "thermal_enthalpy": -1.2, "minus_T_times_entropy": 28.2}, "the_same_rise_by_the_structures'_B3LYP-D4_kJ_per_mol": 71.8}, "rates": [{"celsius": 25, "barrier_by_ωB97M-V_kJ_per_mol": 72.3, "log10_of_the_rate_per_second_with_1_mol_per_L_of_etchant": {"ωB97M-V": 0.1, "PBE0-D3(BJ)": 1.2, "r²SCAN-D4": 2.8, "LC-ωPBE-D3(BJ)": -2.6, "CCSD(T)": -1.3, "ωB97M-V in C-PCM": 3.9}, "log10_of_the_dilute_rate_constant_from_the_separate_reactants_by_ωB97M-V_L_per_mol_s": 0.1}, {"celsius": 80, "barrier_by_ωB97M-V_kJ_per_mol": 77.8, "log10_of_the_rate_per_second_with_1_mol_per_L_of_etchant": {"ωB97M-V": 1.4, "PBE0-D3(BJ)": 2.3, "r²SCAN-D4": 3.6, "LC-ωPBE-D3(BJ)": -0.9, "CCSD(T)": 0.1, "ωB97M-V in C-PCM": 5.3}}], "another_path": {"mechanism": "direct: no adduct of the new group was found to lie on the path", "points": ["the reactants' complex", {"point": "saddle 4", "what": "Between the two ends of its descents, Ge2–O4 forms and Ge2–Ge3 breaks.", "unstable_mode_per_cm": "141i", "that_mode_mostly_changes": ["Ge2–Ge3", "Ge2–O4"], "free_energy_at_25_C_kJ_per_mol": {"ωB97M-V": 75.6, "PBE0-D3(BJ)": 68.7, "r²SCAN-D4": 61.0, "LC-ωPBE-D3(BJ)": 89.5, "CCSD(T)": 86.3, "ωB97M-V in C-PCM": 38.8}, "energy_without_thermal_terms_by_ωB97M-V_kJ_per_mol": 44.0, "centre": "Ge2", "centre's_charge": 0.45, "centre's_neighbours": [{"atoms": "Ge2–Ge3", "group": "GeH₃, which leaves", "length_ang": 2.609, "bond_order": 0.72, "charge": 0.02}, {"atoms": "Ge2–Ge1", "group": "GeH₃", "length_ang": 2.456, "bond_order": 0.94, "charge": 0.2, "angle_from_the_leaving_atom": 97}, {"atoms": "Ge2–O4", "group": "OH", "length_ang": 1.967, "bond_order": 0.51, "charge": -0.97, "hydrogen_bonds_accepted": 0, "angle_from_the_leaving_atom": 87}, {"atoms": "Ge2–H8", "group": "H", "length_ang": 1.605, "bond_order": 0.8, "charge": -0.21, "angle_from_the_leaving_atom": 162}, {"atoms": "Ge2–H9", "group": "H", "length_ang": 1.599, "bond_order": 0.84, "charge": -0.18, "angle_from_the_leaving_atom": 86}]}, "intermediate 2", "saddle 3", "the products' complex"], "barrier_at_25_C_kJ_per_mol": {"ωB97M-V": 75.6, "PBE0-D3(BJ)": 68.7, "r²SCAN-D4": 61.0, "LC-ωPBE-D3(BJ)": 89.5, "CCSD(T)": 86.3, "ωB97M-V in C-PCM": 50.7}}, "net_reaction": {"about": "That bond's reaction with the neutral reagent, between separate molecules in the continuum with no explicit water, each at 1 mol/L but for water, which is pure. Against eight measured equilibria, ωB97M-V's net reactions are 28 kJ/mol (109%) too favourable for the four in which HF replaces a borate's OH, and 6 (47%) off on average for the rest.", "smiles": "O + [GeH3][GeH2][GeH3] >> [GeH4] + [OH][GeH2][GeH3]", "free_energy_at_25_C_kJ_per_mol": {"ωB97M-V": 8.3, "PBE0-D3(BJ)": 20.3, "r²SCAN-D4": 10.3, "LC-ωPBE-D3(BJ)": 12.8, "CCSD(T)": 15.0, "ωB97M-V in C-PCM": 9.5}, "energy_without_thermal_terms_by_ωB97M-V_kJ_per_mol": 27.6}, "starts_in_the_search": 13208, "series": ["Ge–GeH₃, with H or GeH₃ on the centre, in which what changes is the number of GeH₃ groups on the centre", "Ge(GeH₃)–GeH₃, with H or OH on the centre, in which what changes is the number of OH groups on the centre", "Ge(GeH₃)–GeH₃, with H or F on the centre, in which what changes is the number of F groups on the centre", "MH₂ with two M′H₃ groups, one of which leaves, in which what changes is the elements M and M′", "GeH₂(GeH₃)–GeH₃ with each etchant"], "structures_ang": {"the separate cluster": ["Ge 0.078 -1.775 1.013", "Ge -0.942 0.286 0.205", "Ge 0.616 1.564 -1.163", "H 1.325 -1.458 1.865", "H -0.905 -2.591 1.881", "H 0.518 -2.656 -0.175", "H -2.202 -0.053 -0.624", "H -1.400 1.145 1.406", "H -0.028 2.865 -1.689", "H 1.074 0.728 -2.376", "H 1.867 1.945 -0.344"], "the reactants' complex": ["Ge -0.077 -1.835 -0.739", "Ge -1.059 -0.439 0.996", "Ge -0.269 1.862 0.896", "O 2.362 1.030 -2.039", "H -0.549 -3.299 -0.605", "H 1.463 -1.818 -0.644", "H -0.481 -1.325 -2.137", "H -2.599 -0.458 0.856", "H -0.724 -1.034 2.384", "H 1.252 1.928 1.142", "H -0.568 2.483 -0.483", "H -0.967 2.723 1.973", "H 2.215 0.180 -1.600"], "saddle 1": ["Ge 0.129 1.561 1.580", "Ge -0.026 -0.732 0.398", "Ge 0.009 0.120 -1.887", "O -0.177 -2.683 -0.644", "H 1.417 2.400 1.275", "H 0.102 1.553 3.149", "H -1.012 2.581 1.238", "H -1.361 -1.121 1.076", "H 1.263 -1.284 1.051", "H 1.058 -0.606 -2.761", "H 0.332 1.633 -1.939", "H -1.366 -0.072 -2.569", "H -0.367 -3.349 0.033"], "intermediate 1": ["Ge -0.155 1.225 -1.797", "Ge 0.280 -0.964 -0.230", "Ge -0.141 0.391 1.751", "O 0.733 -2.654 0.826", "H 0.747 2.508 -1.608", "H 0.041 0.996 -3.349", "H -1.581 1.903 -1.809", "H -0.901 -1.659 -0.948", "H 1.690 -1.079 -0.850", "H 0.953 1.476 1.892", "H -1.492 1.132 1.619", "H -0.175 -0.408 3.079", "H 0.000 -2.867 1.424"], "saddle 2": ["Ge 0.193 1.313 1.518", "Ge -0.275 -0.922 0.623", "Ge -0.295 0.195 -1.946", "O 1.020 -2.006 -0.233", "H 1.671 1.685 1.242", "H -0.019 1.444 3.052", "H -0.671 2.397 0.829", "H -1.790 -1.220 0.412", "H -0.045 -1.785 1.969", "H -0.534 -0.745 -3.201", "H 0.894 1.071 -2.520", "H -1.486 1.217 -2.174", "H 1.337 -2.644 0.430"], "intermediate 2": ["Ge -1.458 -0.299 1.152", "Ge 0.390 1.234 1.569", "Ge 0.867 -0.752 -2.133", "O 1.049 1.883 -0.006", "H -0.943 -1.681 0.707", "H -2.384 0.264 0.056", "H -2.284 -0.481 2.445", "H 1.556 0.555 2.325", "H -0.037 2.509 2.323", "H -0.604 -1.204 -2.579", "H 1.277 -2.202 -1.588", "H 1.512 -0.981 -3.583", "H 1.059 1.155 -0.686"], "saddle 3": ["Ge 1.537 1.020 -0.247", "Ge -0.723 1.640 -0.959", "Ge -0.690 -2.064 0.924", "O -1.903 0.349 -0.647", "H 2.522 2.189 -0.493", "H 2.079 -0.201 -1.024", "H 1.609 0.675 1.258", "H -1.137 2.944 -0.215", "H -0.685 1.977 -2.479", "H -1.610 -3.323 1.090", "H 0.614 -2.696 0.330", "H -0.263 -1.782 2.405", "H -1.351 -0.727 0.057"], "the products' complex": ["Ge 1.810 0.153 -0.746", "Ge -0.143 1.597 -1.148", "Ge -1.366 -1.383 1.514", "O -1.583 0.699 -1.583", "H 3.138 0.822 -1.189", "H 1.705 -1.177 -1.533", "H 1.993 -0.233 0.742", "H -0.354 2.464 0.138", "H 0.267 2.607 -2.274", "H -0.931 0.059 1.819", "H -2.852 -1.404 1.116", "H -1.171 -2.250 2.774", "H -0.513 -1.953 0.370"], "saddle 4": ["Ge -1.828 -0.851 0.510", "Ge -0.413 0.810 -0.617", "Ge 1.866 -0.393 -0.212", "O 0.270 2.238 0.549", "H -1.936 -0.550 2.027", "H -3.285 -0.889 -0.024", "H -1.273 -2.294 0.399", "H -1.497 1.943 -0.958", "H -0.285 0.322 -2.134", "H 1.783 -1.824 -0.844", "H 3.109 0.227 -0.939", "H 2.424 -0.674 1.226", "H 1.067 1.937 1.016"]}, "run_times": ["search by a learned potential (OrbMol-v2) plus a model of solvation, 2 runs (11 to 13 atoms): 83 to 852 s each on 16 vCPUs (AMD EPYC).", "convergence of saddles, with the descents to their ends, by B3LYP-D4 in C-PCM water, in PySCF, 5 runs (13 atoms): 261 to 383 s each on 4 vCPUs (AMD EPYC, Intel Xeon).", "relaxation of the lowest candidates by B3LYP-D4 in C-PCM water, in PySCF, 10 runs (2 to 13 atoms): 13 to 625 s each on 4 vCPUs (AMD EPYC, Intel Xeon).", "vibrations by B3LYP-D4 in C-PCM water, in PySCF, 8 runs (13 atoms): 98 to 236 s each on 16 vCPUs (AMD EPYC, Intel Xeon).", "vibrations by B3LYP-D4 in C-PCM water, in PySCF, 5 runs (2 to 11 atoms): 4 to 227 s each on 4 vCPUs (AMD EPYC).", "search by a learned potential (OrbMol-v2) plus a model of solvation, 4 runs (2 to 9 atoms): 10 to 26 s each on 4 vCPUs (AMD EPYC).", "def2-TZVPD single points in PySCF, in four functionals in SMD water, and in ωB97M-V also in C-PCM and a vacuum, 13 runs (2 to 13 atoms): 11 to 277 s each on 4 vCPUs (AMD EPYC, Intel Xeon)."]}